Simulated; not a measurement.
{"formula": "Y2Cu2Te", "space_group": "P-6m2", "property": "phonon-limited electrical resistivity", "method": {"name": "Harmonic phonons and their coupling to the electrons by linear response in r²SCAN, without spin–orbit coupling, and then the Boltzmann equation, whose result our own script scales to the converged plasma energy", "program": "dft", "known_error": "In our tests it gave 0.35 to 1.6 times the measured resistivities of 37 compounds, and typically 0.85 times."}, "notes": ["The mesh of phonons stands for a supercell 12 Å wide. The electrons' smearing of 0.4 eV, with which the phonons were calculated, can hide a weak charge-density wave. For the sums over the Fermi surface, the phonons and their coupling were interpolated onto a much denser mesh.", "The resistivity that is given without an axis is the inverse of the conductivity's mean over directions, the mean free path is a mean too, and the plasma energy a root mean square.", "Spin fluctuations are left out, and if they are strong here they would add to the resistivity.", "In our tests on 20 superconductors, λ in r²SCAN was typically 1.5 times the value inferred from experiment."], "caution": "Some of these results are doubtful; see the notes after them.", "structure": {"cell": {"a": 4.124, "c": 7.87}, "sites": [["Y", "2g", 0, 0, 0.2333], ["Cu", "1c", "1/3", "2/3", 0], ["Cu", "1e", "2/3", "1/3", 0], ["Te", "1d", "1/3", "2/3", 0.5]], "relaxed_in": "r²SCAN", "starting_structure": "a guess, made by putting other elements into another crystal's structure, and relaxing or resizing it with learned potentials"}, "values": {"resistivity_300K_microohm_cm": 46, "resistivity_by_axis_300K_microohm_cm": {"a": 32, "c": 270}, "resistivity_rise_300K_percent_per_K": 0.35, "resistivity_77K_microohm_cm": 9.1, "resistivity_of_8nm_wire_along_best_of_three_axes_300K_microohm_cm": 46, "current_weighted_mean_free_path_300K_nm": 5.0, "drude_lifetime_300K_fs": 9.9, "electronic_thermal_conductivity_by_wiedemann_franz_300K_W_per_m_K": 16, "plasma_energy_eV": 3.3, "plasma_energy_by_axis_eV": {"a": 3.9, "c": 1.4}, "root_mean_square_fermi_speed_1e6_m_per_s": 0.39, "states_of_both_spins_at_fermi_level_per_eV_per_atom": 0.62, "electron_phonon_coupling_lambda": 0.42, "transport_electron_phonon_coupling": 0.45, "phonon_energy_below_which_half_of_the_transport_coupling_lies_meV": 11, "phonon_energy_below_which_half_of_the_resistivity_at_77K_lies_meV": 9.8}, "ground_state": {"method": "r²SCAN", "program": "dft", "energy_above_hull_meV_per_atom": 0, "magnetic_order": "none"}, "notes_on_the_results": {"notes": ["In μΩ cm, the resistivity is 1207 times the transport coupling, λ_tr, over the square of the plasma energy in eV, times 0.98 for how fully 300 K excites the phonons, and times 0.93 for the rest: the current favours the states that scatter least, and the bands change within kT of the Fermi level. The rise with temperature and the value at 77 K are by Ziman's formula, which at 77 K lay 10 to 80% above the full Boltzmann equation in our tests.", "The wire is a square one along a, the best of three directions at right angles, whose walls scatter every electron diffusely. Wires in other directions may differ: in our two tests on cubic metals, they gave up to 7% more in NiAl, and about twice as much in ReO₃.", "The mean free path isn't scaled to the converged plasma energy, and its convergence with the mesh for the Fermi surface wasn't checked. With an eighth of the points on the mesh for the Fermi surface, the resistivity comes out within 1%, and the wire's differs by under 1%. The full mesh's density of states is within 3% of the converged one. The phonons' own mesh wasn't refined. At q = (0.5, 0, 0) and q = (0.5, 0, 0.5) in the reciprocal axes of the cell that is given, where a distortion would double the primitive cell, the phonons are merely interpolated, so an instability there could be missed."]}, "run_times": {"this_property": ["r²SCAN single point, 2 runs (5 atoms): 7 s (108 k-points) and 16 s (1,008 k-points) on 4 vCPUs (Intel Xeon).", "r²SCAN relaxation (5 atoms, 405 k-points, 2 steps): 17 s on 4 vCPUs (Intel Xeon).", "r²SCAN DFPT electron–phonon coupling with its ground state, Boltzmann resistivity and Eliashberg equations (5 atoms, 486 k-points, 18-point q-mesh, 9,216-point fine k- and q-mesh): 7.9 min on 60 vCPUs (Intel Xeon).", "Together these used 8.0 vCPU-hours."]}}